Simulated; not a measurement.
{"material": "Sr(111) on MoO₂(100) (tugarinovite structure)", "family": "metal films on ceramics with which they would react", "design": {"metal": "Sr(111)", "substrate": "MoO2(100)"}, "interface": "Sr(111) on MoO₂(100) (tugarinovite structure)", "metal_structure": "fcc", "model": "A clean film on a clean face, at 0 K. It is strained to a common cell with at least six of its atoms to a layer, and never to a smaller one or a multiple of that, even where the two lattices match, so it usually meets the face at many different sites. The work of adhesion is the work to part them, or twice the metal's surface energy if that is less. The contact angle follows from it by the Young–Dupré equation.", "method": "r²SCAN+rVV10 with PAW at 450 eV, in the DFT code. The learned potential PET-MAD searched for the face's reconstruction and the film's placing, and DFT relaxed the lowest that it found, with the ceramic's lower half held and the film's outer layers rigid. There is no dipole correction. Each material's crystal and surface energy, and an insulator's band edges, were calculated once beforehand, and aren't among this design's timed runs.", "check_against_measurements": {"summary": "This method failed its check. On 45 pairs that would react, changes in the work of adhesion were 1.3 J/m² from those of liquid drops, mostly read at second hand, where 0.45 was allowed and predicting none gives 0.94. Under half of the large changes had the right sign. The drops' works were divided by 0.78, for temperature. A real drop lies on the products of its reaction, while this film lies on the unreacted crystal. The angle was not scored, and the height and any barrier are unchecked.", "properties": {}}, "known_limit": "There is no Hubbard U, and no spin unless the metal is a magnet, so the oxide's metal ions at the cut face may be poorly described.", "caution": "Some of these results are doubtful; see the notes after them.", "work_of_adhesion_J_per_m2": 0.86, "work_to_part_J_per_m2": 2.2, "work_to_part_before_sides_relax_J_per_m2": 2.9, "work_to_part_by_PET_MAD_J_per_m2": 1.89, "given_back_as_sides_relax_J_per_m2": {"film": 0.31, "ceramic": 0.4}, "contact_angle_degrees": 0, "metal_surface_energy_J_per_m2": 0.43, "ceramic_surface_energy_mean_of_both_faces_J_per_m2": 1.7, "first_layer_above_highest_ceramic_atom_angstrom": 1.5, "first_layer_to_nearest_ceramic_atom": {"Sr–O": {"least_angstrom": 2.29, "mean_angstrom": 2.35, "film_atoms": 7, "film_atoms_near_the_least": 7, "near_means_within_angstrom": 0.35}, "Sr–Mo": {"least_angstrom": 3.31, "mean_angstrom": 3.37, "film_atoms": 7, "film_atoms_near_the_least": 7, "near_means_within_angstrom": 0.35}}, "in_the_top_angstrom_of_a_cell_of_the_bare_face": "2 O and 2 Mo", "area_angstrom2": 109.4, "film_principal_strains": [-0.0086, -0.0102], "angle_as_laid_between_film_shortest_in_plane_bond_and_face_shortest_repeat_degrees": 10.9, "k_mesh": [3, 3, 1], "crystals": ["MoO₂ is indexed in P21/c, with a = 5.522 Å, b = 4.864 Å, c = 5.625 Å, β = 120.2°, as DFT relaxed it. It started from the Materials Project's entry mp-559140, which PET-MAD relaxed first."], "structure_relaxed_by_PET_MAD": {"cell_angstrom": [[9.727, 5.625, 0.0], [-9.727, 5.625, 0.0], [0.0, 0.0, 31.933]], "elements": ["O", "O", "O", "O", "O", "O", "O", "O", "Mo", "Mo", "Mo", "Mo", "Mo", "Mo", "Mo", "Mo", "O", "O", "O", "O", "O", "O", "O", "O", "O", "O", "O", "O", "O", "O", "O", "O", "Mo", "Mo", "Mo", "Mo", "Mo", "Mo", "Mo", "Mo", "O", "O", "O", "O", "O", "O", "O", "O", "O", "O", "O", "O", "O", "O", "O", "O", "Mo", "Mo", "Mo", "Mo", "Mo", "Mo", "Mo", "Mo", "O", "O", "O", "O", "O", "O", "O", "O", "O", "O", "O", "O", "O", "O", "O", "O", "Mo", "Mo", "Mo", "Mo", "Mo", "Mo", "Mo", "Mo", "O", "O", "O", "O", "O", "O", "O", "O", "Sr", "Sr", "Sr", "Sr", "Sr", "Sr", "Sr", "Sr", "Sr", "Sr", "Sr", "Sr", "Sr", "Sr", "Sr", "Sr", "Sr", "Sr", "Sr", "Sr", "Sr", "Sr", "Sr", "Sr", "Sr", "Sr", "Sr", "Sr"], "positions_angstrom": [[-3.515, 7.728, 5.5], [1.348, 2.103, 5.5], [1.348, 7.728, 5.5], [-3.515, 2.103, 5.5], [5.947, 4.915, 5.5], [1.083, 4.915, 5.5], [1.083, 10.54, 5.5], [-3.781, 4.915, 5.5], [-2.582, 9.349, 6.249], [2.281, 3.724, 6.249], [2.281, 9.349, 6.249], [-2.582, 3.724, 6.249], [-4.713, 6.536, 6.249], [0.151, 0.911, 6.249], [0.151, 6.536, 6.249], [5.014, 6.536, 6.249], [-1.074, 8.073, 6.699], [3.79, 2.448, 6.699], [3.79, 8.073, 6.699], [-1.074, 2.448, 6.699], [8.369, 5.261, 6.699], [3.506, 5.261, 6.699], [-6.222, 5.261, 6.699], [-1.358, 5.261, 6.699], [-3.494, 8.911, 7.858], [1.37, 3.286, 7.858], [1.37, 8.911, 7.858], [-3.494, 3.286, 7.858], [-3.802, 6.098, 7.859], [-8.666, 6.098, 7.859], [1.062, 6.098, 7.859], [5.925, 6.098, 7.859], [7.369, 4.856, 8.401], [2.506, 4.856, 8.401], [-7.222, 4.856, 8.401], [-2.358, 4.856, 8.401], [-0.074, 7.669, 8.402], [-4.938, 7.669, 8.402], [4.79, 7.669, 8.402], [-0.074, 2.043, 8.402], [-0.953, 9.342, 9.159], [3.911, 3.716, 9.159], [-5.816, 3.716, 9.159], [-0.953, 3.716, 9.159], [-1.479, 6.529, 9.159], [-6.343, 6.529, 9.159], [3.384, 6.529, 9.159], [-1.479, 0.904, 9.159], [6.344, 4.887, 10.204], [1.474, 4.875, 10.212], [-8.251, 4.872, 10.219], [-3.39, 4.889, 10.208], [-3.909, 7.7, 10.208], [0.951, 2.065, 10.204], [0.947, 7.695, 10.204], [5.82, 7.695, 10.214], [-2.508, 6.55, 10.989], [-7.354, 6.537, 10.959], [2.369, 6.54, 10.947], [7.232, 6.536, 10.994], [4.925, 3.748, 10.966], [0.057, 3.71, 10.966], [0.065, 9.345, 10.996], [-4.795, 3.738, 10.966], [8.623, 5.273, 11.574], [3.786, 5.313, 11.537], [-5.95, 5.298, 11.548], [-1.122, 5.266, 11.56], [-1.316, 8.077, 11.592], [3.511, 2.499, 11.523], [3.502, 8.126, 11.516], [-1.334, 2.464, 11.578], [-3.605, 6.174, 12.736], [-8.428, 6.181, 12.704], [1.274, 6.205, 12.703], [6.16, 6.162, 12.742], [-3.724, 9.003, 12.662], [1.125, 3.356, 12.778], [1.165, 9.0, 12.802], [-3.724, 3.367, 12.706], [-2.398, 7.677, 13.142], [2.545, 2.027, 13.112], [2.572, 7.63, 13.112], [-2.369, 2.028, 13.148], [-0.063, 10.479, 13.149], [4.734, 4.826, 13.154], [-4.974, 4.825, 13.139], [-0.076, 4.864, 13.092], [-1.206, 6.321, 14.12], [-6.083, 6.36, 14.183], [3.648, 6.341, 14.034], [-1.157, 0.774, 14.163], [-1.226, 9.14, 14.147], [3.619, 3.541, 14.05], [-6.012, 3.484, 14.223], [-1.248, 3.588, 14.122], [7.19, 10.573, 15.549], [4.583, 7.46, 15.808], [14.202, 7.98, 15.831], [2.513, 10.534, 15.696], [9.898, 13.262, 15.431], [0.157, 13.562, 15.489], [7.477, 16.2, 15.696], [10.084, 10.932, 19.236], [7.337, 7.775, 19.262], [14.326, 10.215, 19.445], [5.903, 11.78, 19.467], [3.109, 8.566, 19.518], [1.796, 12.608, 19.46], [8.774, 14.971, 19.478], [12.453, 11.777, 22.931], [9.674, 8.562, 22.931], [6.895, 5.348, 22.931], [8.284, 12.58, 22.931], [5.505, 9.366, 22.931], [4.115, 13.384, 22.931], [1.336, 10.17, 22.931], [7.821, 10.17, 26.433], [5.042, 6.955, 26.433], [11.99, 9.366, 26.433], [3.652, 10.973, 26.433], [10.6, 13.384, 26.433], [-0.517, 11.777, 26.433], [6.431, 14.188, 26.433]]}, "structure_relaxed_by_DFT": {"cell_angstrom": [[9.727, 5.625, 0.0], [-9.727, 5.625, 0.0], [0.0, 0.0, 31.933]], "elements": ["O", "O", "O", "O", "O", "O", "O", "O", "Mo", "Mo", "Mo", "Mo", "Mo", "Mo", "Mo", "Mo", "O", "O", "O", "O", "O", "O", "O", "O", "O", "O", "O", "O", "O", "O", "O", "O", "Mo", "Mo", "Mo", "Mo", "Mo", "Mo", "Mo", "Mo", "O", "O", "O", "O", "O", "O", "O", "O", "O", "O", "O", "O", "O", "O", "O", "O", "Mo", "Mo", "Mo", "Mo", "Mo", "Mo", "Mo", "Mo", "O", "O", "O", "O", "O", "O", "O", "O", "O", "O", "O", "O", "O", "O", "O", "O", "Mo", "Mo", "Mo", "Mo", "Mo", "Mo", "Mo", "Mo", "O", "O", "O", "O", "O", "O", "O", "O", "Sr", "Sr", "Sr", "Sr", "Sr", "Sr", "Sr", "Sr", "Sr", "Sr", "Sr", "Sr", "Sr", "Sr", "Sr", "Sr", "Sr", "Sr", "Sr", "Sr", "Sr", "Sr", "Sr", "Sr", "Sr", "Sr", "Sr", "Sr"], "positions_angstrom": [[-3.515, 7.728, 5.5], [1.348, 2.103, 5.5], [1.348, 7.728, 5.5], [-3.515, 2.103, 5.5], [5.947, 4.915, 5.5], [1.083, 4.915, 5.5], [1.083, 10.54, 5.5], [-3.781, 4.915, 5.5], [-2.582, 9.349, 6.249], [2.281, 3.724, 6.249], [2.281, 9.349, 6.249], [-2.582, 3.724, 6.249], [-4.713, 6.536, 6.249], [0.151, 0.911, 6.249], [0.151, 6.536, 6.249], [5.014, 6.536, 6.249], [-1.074, 8.073, 6.699], [3.79, 2.448, 6.699], [3.79, 8.073, 6.699], [-1.074, 2.448, 6.699], [8.369, 5.261, 6.699], [3.506, 5.261, 6.699], [-6.222, 5.261, 6.699], [-1.358, 5.261, 6.699], [-3.494, 8.911, 7.858], [1.37, 3.286, 7.858], [1.37, 8.911, 7.858], [-3.494, 3.286, 7.858], [-3.802, 6.098, 7.859], [-8.666, 6.098, 7.859], [1.062, 6.098, 7.859], [5.925, 6.098, 7.859], [7.369, 4.856, 8.401], [2.506, 4.856, 8.401], [-7.222, 4.856, 8.401], [-2.358, 4.856, 8.401], [-0.074, 7.669, 8.402], [-4.938, 7.669, 8.402], [4.79, 7.669, 8.402], [-0.074, 2.043, 8.402], [-0.953, 9.342, 9.159], [3.911, 3.716, 9.159], [-5.816, 3.716, 9.159], [-0.953, 3.716, 9.159], [-1.479, 6.529, 9.159], [-6.343, 6.529, 9.159], [3.384, 6.529, 9.159], [-1.479, 0.904, 9.159], [6.354, 4.889, 10.211], [1.482, 4.88, 10.212], [-8.244, 4.88, 10.216], [-3.376, 4.884, 10.217], [-3.914, 7.698, 10.218], [0.946, 2.068, 10.212], [0.943, 7.698, 10.209], [5.815, 7.695, 10.222], [-2.506, 6.551, 10.985], [-7.356, 6.549, 10.959], [2.371, 6.548, 10.955], [7.24, 6.544, 10.993], [4.927, 3.746, 10.966], [0.059, 3.72, 10.968], [0.059, 9.357, 10.984], [-4.795, 3.736, 10.966], [8.642, 5.287, 11.562], [3.794, 5.308, 11.518], [-5.922, 5.316, 11.522], [-1.094, 5.283, 11.544], [-1.346, 8.098, 11.554], [3.503, 2.5, 11.507], [3.5, 8.124, 11.518], [-1.346, 2.474, 11.56], [-3.584, 6.159, 12.703], [-8.41, 6.152, 12.649], [1.296, 6.176, 12.644], [6.173, 6.156, 12.685], [-3.732, 8.983, 12.645], [1.128, 3.338, 12.684], [1.154, 8.979, 12.665], [-3.737, 3.356, 12.673], [-2.384, 7.675, 13.138], [2.535, 2.031, 13.114], [2.544, 7.64, 13.122], [-2.368, 2.042, 13.148], [-0.046, 10.476, 13.14], [4.749, 4.841, 13.147], [-4.986, 4.826, 13.129], [-0.061, 4.864, 13.085], [-1.189, 6.342, 14.064], [-6.079, 6.378, 14.124], [3.664, 6.357, 13.968], [-1.154, 0.766, 14.063], [-1.207, 9.145, 14.064], [3.597, 3.562, 13.966], [-6.027, 3.51, 14.152], [-1.21, 3.586, 14.082], [7.196, 10.569, 15.503], [4.529, 7.435, 15.8], [14.176, 8.041, 15.79], [2.594, 10.548, 15.724], [9.763, 13.288, 15.571], [0.036, 13.483, 15.571], [7.454, 16.198, 15.621], [10.154, 10.937, 19.166], [7.325, 7.796, 19.215], [14.333, 10.232, 19.372], [5.944, 11.799, 19.299], [3.132, 8.612, 19.476], [1.794, 12.591, 19.38], [8.757, 14.995, 19.354], [12.442, 11.792, 22.84], [9.663, 8.577, 22.84], [6.884, 5.363, 22.84], [8.273, 12.595, 22.84], [5.494, 9.381, 22.84], [4.104, 13.399, 22.84], [1.325, 10.185, 22.84], [7.81, 10.185, 26.342], [5.031, 6.97, 26.342], [11.979, 9.381, 26.342], [3.641, 10.988, 26.342], [10.589, 13.399, 26.342], [-0.528, 11.792, 26.342], [6.42, 14.203, 26.342]]}, "work_of_adhesion_is_capped": "The calculated work to part is larger than the metal's own work of cohesion, so the work of adhesion is the latter. The work to part is the interface's, and a margin of under about 0.1 J/m² doesn't settle which would break first.", "notes_on_the_results": {"warnings": ["The first layer's atoms have moved sideways against one another by 1.5 Å in rms, so that layer has turned or rearranged under the rest of the film, and the results are for that structure. In PET-MAD this placing takes 1.89 J/m² to part, against a median of 1.89 for all 16.", "The ceramic's top, from which the height is taken, is at its highest O, and 0.28 Å above the bare face's. Of the atoms in its outer 1 Å, 6 of 8 O have risen by 0.19 to 0.28 Å. The rest have kept their heights within 0.1 Å.", "By PET-MAD's energies of known phases, these two would react, by 1.26 eV an atom. This is their contact before any new phase has grown."]}, "run_times": ["search of a film's placings with PET-MAD (124 atoms): 137 s on 16 vCPUs (Intel Xeon).", "r²SCAN+rVV10 relaxation of a slab, 5 runs (28 to 124 atoms): 47 to 1,569 s each on 16 vCPUs (Intel Xeon)."]}